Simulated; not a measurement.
{"formula": "MgAu2", "space_group": "Cmcm", "property": "optical response and colour of a metal", "method": {"name": "r²SCAN", "program": "dft", "known_error": "In our tests on 21 metals, its reflectance near 633 nm missed the measured one by 4 percentage points in the median, but by 19 to 28 in copper, TiN and AuAl₂, and in an earlier test by 38 in VN."}, "notes": ["The spectrum is that of independent particles, without local fields or spin–orbit coupling. The free electrons' damping isn't calculated, but taken as 0.1 eV. The transitions between bands are smeared by 0.1 eV, and their lifetimes, which would smooth peaks and dips, are left out.", "A reflectance is a flat surface's at normal incidence, and the colour is that of its mirror reflection in daylight. They and ε are means over polarisations. The film is free-standing and has that mean ε, and the sunlight is AM1.5G. The sphere is far smaller than the wavelength, and a value for a range is a mean over photon energy.", "r²SCAN puts the filled d bands of Au too high, so any transitions from them begin too low, in a true metal by some tenths of an eV.", "The lowest plasmon is taken as the first energy at which ε₁ rises through zero with an ε₂ under 2, or under 5 if that zero is sharp."], "structure": {"cell": {"a": 3.898, "b": 12.835, "c": 4.171}, "sites": [["Mg", "4c", 0, 0.094, 0.25], ["Au", "4c", 0, 0.4255, 0.25], ["Au", "4c", 0, 0.7533, 0.25]], "relaxed_in": "r²SCAN", "starting_structure": "a calculated one from the Materials Project"}, "values": {"unscreened_plasma_energy_of_free_electrons_eV": 7.08, "least_unscreened_plasma_energy_over_polarisations_eV": 6.56, "polarisation_of_plasmon_and_onset": "along a", "lowest_plasmon_eV": null, "interband_onset_eV": null, "reflectance_percent": {"450 nm": 64, "550 nm": 74, "633 nm": 79, "650 nm": 79}, "permittivity_at_633_nm": {"ε1": -18, "ε2": 12}, "interband_ε2": {"0.5 eV": 57, "0.75 eV": 58, "1 eV": 37, "1.25 eV": 27, "1.5 eV": 21, "2 eV": 11, "3 eV": 6.6, "5 eV": 4.3}, "plasmonic_quality_−ε1/ε2_at_633_nm": 1.5, "colour_CIELAB": {"L*": 89, "a*": 0, "b*": 8, "C*": 8}, "sunlight_absorbed_by_an_opaque_piece_percent": 23, "daylight_through_a_10_nm_film_percent": 32, "width_of_hyperbolic_range_eV": 0.0, "absorption_of_a_small_sphere_in_water_um2_per_um3": {"400 to 700 nm": 23, "700 to 1350 nm": 2.6}, "mean_interband_ε2_from_800_to_2500_nm": 40}, "ground_state": {"method": "r²SCAN", "program": "dft", "energy_above_hull_meV_per_atom": 4, "magnetic_order": "none"}, "notes_on_the_results": {"notes": ["The free electrons' plasma energy is 7.08 eV (7.6 along a, 6.6 along b and 7.1 along c). The plasmon is given for light polarised along a, where the crystal conducts best. That polarisation's ε₁ first rises through zero at 7.32 eV, but with an ε₂ of 2.9 that is too damped to count as a plasmon. With such a loss a zero counts only if its width is under a fifth of its energy, and this one's width is more than that energy. That polarisation has no plasmon up to 22 eV.", "For light polarised along a, the ε₂ of the transitions between bands is already over 1 at 0.3 eV, the lowest energy that is looked at, so no onset is given.", "The absorption of a small sphere of it in water has no strong, clear peak between 0.5 and 5 eV, but rises to 101 μm² per μm³ by 5 eV. The sphere's plasmon needs ε₁ near −3.5 and a small ε₂.", "From 7.32 eV to 8 eV, the highest that is looked at, ε₁ is negative for one polarisation and positive for another. But to count as hyperbolic it has to be larger in size than ε₂ in both, and no such range is 0.05 eV wide. Within that stretch it comes nearest at 7.76 eV, where ε is 0.09 + 2.8i along a, −0.09 + 2.7i along b and 0.05 + 2.8i along c."]}, "run_times": {"this_property": ["r²SCAN single point with independent-particle optics (6 atoms, 576 k-points, 82 bands, k·p interpolation between the k-points): 75 s on 4 vCPUs (AMD EPYC)."]}}